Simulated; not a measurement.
{"formula": "Zr3Cu5", "space_group": "P4/mmm", "property": "relaxed structure and formation energy", "method": {"name": "r²SCAN", "program": "dft", "known_error": "On alloys and other crystals with few anions or none in our tests, it missed measured formation enthalpies by 0.05 eV per atom and volumes by 1.5% on average. Its competing phases and elements may have used any of our builds. Put on one zero, their energies agreed within 0.13 meV per atom in nine of ten, but about one magnetic run in fifty ended in another state."}, "notes": ["A learned potential took the relaxation's first steps, and DFT finished it. No distortion of lower symmetry was looked for, except any that an order of spins or orbitals brings, so the crystal may be unstable against one.", "The hull is built from a list of measured and predicted phases of these elements, in the same method. Most of those were relaxed by a learned potential and then loosely by DFT, which in a few left the potential's cell as it was.", "In our tests the cohesive energies of 22 transition metals missed by 0.4 eV per atom on average, and a compound carries its elements' errors in proportion.", "The states at the Fermi level are averaged over about 0.1 eV.", "A label such as Zr1 counts that element's sites, in the structure's order.", "The formation energy is relative to ω-Zr (lower in r²SCAN than its usual form) and fcc Cu.", "Our list of phases has no other structure of this formula, so none was compared."], "caution": "Some of these results are doubtful; see the notes after them.", "values": {"formation_energy_eV_per_atom": -0.121, "energy_above_hull_meV_per_atom": 61, "cohesive_energy_eV_per_atom": 4.69, "band_gap_eV": 0.0, "states_at_fermi_level_per_eV_per_atom": 0.4, "unenhanced_sommerfeld_coefficient_mJ_per_K2_per_mol_of_atoms": 0.95, "density_g_per_cm3": 7.78, "volume_Å3_per_atom": 15.78, "magnetic_order": "antiferromagnetic", "kind_of_order_is_decided_in_this_method": false, "net_moment_μB_per_formula_unit": 0.0, "dimensions_of_bonding": 3, "is_polar": false, "nearest_neighbours_Å": {"Cu–Cu": 2.6, "Zr–Cu": 2.72}, "neighbours": {"Zr1": "10 Cu (2 at 2.72 and 8 at 2.78 Å) and 4 Zr at 3.27 Å", "Zr2": "9 Cu (1 at 2.75, 4 at 2.79 and 4 at 2.82 Å) and 5 Zr (1 at 3.24 and 4 at 3.27 Å)", "Cu1": "8 Zr at 2.82 Å and 6 Cu (2 at 3.18 and 4 at 3.27 Å)", "Cu2": "9 Cu (4 at 2.60, 1 at 3.18 and 4 at 3.27 Å) and 5 Zr (1 at 2.72 and 4 at 2.79 Å)", "Cu3": "5 Cu (4 at 2.60 and 1 at 3.09 Å) and 5 Zr (1 at 2.75 and 4 at 2.78 Å)"}, "lowest_mixture_of_other_formulas": [{"formula": "Zr7Cu10", "space_group": "Cmce", "share_of_atoms": 0.736, "formation_energy_eV_per_atom": -0.183, "structure_is_from": "the Materials Project"}, {"formula": "Zr3Cu8", "space_group": "Pnma", "share_of_atoms": 0.264, "formation_energy_eV_per_atom": -0.181, "structure_is_from": "the Materials Project"}], "energy_above_that_mixture_meV_per_atom": 61}, "structure": {"cell": {"a": 3.269, "c": 11.817}, "sites": [["Zr", "1a", 0, 0, 0], ["Zr", "2h", 0.5, 0.5, 0.363], ["Cu", "1b", 0, 0, 0.5], ["Cu", "2g", 0, 0, 0.2305], ["Cu", "2h", 0.5, 0.5, 0.1306]], "relaxed_in": "r²SCAN", "before_relaxation": {"source": "a calculated one from the Alexandria database", "space_group": "P4/mmm", "cell": {"a": 3.271, "c": 12.054}, "sites": [["Zr", "1a", 0, 0, 0], ["Zr", "2h", 0.5, 0.5, 0.3631], ["Cu", "1b", 0, 0, 0.5], ["Cu", "2g", 0, 0, 0.2301], ["Cu", "2h", 0.5, 0.5, 0.1314]]}}, "notes_on_the_results": {"notes": ["The magnetic order is undecided, since the lowest states are too close to rank with confidence. DFT often gives a metal weak moments that the real one lacks, so this one's may not be real."]}, "run_times": {"relaxation_and_ground_state": ["The learned potential PET-MAD, first guess at the structure, which DFT may not use (8 atoms): 16 s on 4 vCPUs (AMD EPYC).", "r²SCAN single point, 9 runs: from 11 s (8 atoms, 64 k-points, spin-polarised) to 91 s (16 atoms, 128 k-points, spin-polarised, light settings) on 4 vCPUs (Intel Xeon), summing to 4.7 min.", "r²SCAN single point, 6 runs (spin-polarised): from 22 s (8 atoms, 968 k-points) to 46 s (16 atoms, 484 k-points) on 16 vCPUs (Intel Xeon), summing to 3.4 min.", "r²SCAN relaxation (8 atoms, 288 k-points, spin-polarised, 5 steps): 31 s on 16 vCPUs (Intel Xeon).", "r²SCAN single point with band energies (16 atoms, 484 k-points, bands at 100 k-points, spin-polarised): 52 s on 16 vCPUs (Intel Xeon).", "Together these used 97 vCPU-minutes."]}}